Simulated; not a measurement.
{"formula": "Pd4As3Se5", "space_group": "R3", "property": "relaxed structure and formation energy", "method": {"name": "r²SCAN", "program": "dft", "known_error": "On compounds other than oxides and halides in our tests, it missed measured formation enthalpies by 0.06 eV per atom and volumes by 1.6% on average. Its competing phases and elements may have used any of our builds. Put on one zero, their energies agreed within 0.13 meV per atom in nine of ten, but about one magnetic run in fifty ended in another state."}, "notes": ["A learned potential took the relaxation's first steps, and DFT finished it. No distortion of lower symmetry was looked for, except any that an order of spins or orbitals brings, so the crystal may be unstable against one.", "The hull is built from a list of measured and predicted phases of these elements, in the same method. Most of those were relaxed by a learned potential and then loosely by DFT, which in a few left the potential's cell as it was.", "In our tests the cohesive energies of 22 transition metals missed by 0.4 eV per atom on average, and a compound carries its elements' errors in proportion.", "The states at the Fermi level are averaged over about 0.1 eV.", "A label such as Pd1 counts that element's sites, in the structure's order.", "Our list of phases has no other structure of this formula, so none was compared."], "structure": {"cell": {"a": 8.753, "c": 10.606}, "sites": [["Pd", "3a", 0, 0, 0], ["Pd", "9b", -0.0006, 0.4913, 0.009], ["As", "9b", 0.014, 0.2548, 0.8792], ["Se", "3a", 0, 0, 0.3943], ["Se", "3a", 0, 0, 0.6204], ["Se", "9b", 0.0924, 0.6846, 0.8035]], "relaxed_in": "r²SCAN", "before_relaxation": {"source": "a calculated one, made by putting other elements into a structure from the Materials Project or the Crystallography Open Database and relaxing it with the learned potential PET-OMat", "space_group": "R3", "cell": {"a": 8.815, "c": 10.645}, "sites": [["Pd", "3a", 0, 0, 0], ["Pd", "9b", 0.0005, 0.4931, 0.007], ["As", "9b", 0.0113, 0.254, 0.8783], ["Se", "3a", 0, 0, 0.3927], ["Se", "3a", 0, 0, 0.6232], ["Se", "9b", 0.0924, 0.6844, 0.8012]]}}, "values": {"formation_energy_eV_per_atom": -0.354, "energy_above_hull_meV_per_atom": 15, "cohesive_energy_eV_per_atom": 3.49, "band_gap_eV": 0.0, "states_at_fermi_level_per_eV_per_atom": 0.44, "unenhanced_sommerfeld_coefficient_mJ_per_K2_per_mol_of_atoms": 1.03, "density_g_per_cm3": 7.4, "volume_Å3_per_atom": 19.55, "magnetic_order": "none", "dimensions_of_bonding": 3, "is_polar": true, "nearest_neighbours_Å": {"Se–Se": 2.4, "As–Se": 2.42, "Pd–As": 2.52}, "neighbours": {"Pd1": "3 As at 2.52 Å and 3 Se at 2.63 Å [PdAs₃Se₃ octahedron, angles 85 to 96°]", "Pd2": "2 As at 2.52 and 2.54 Å and 4 Se (2 at 2.59, 1 at 2.63 and 1 at 2.64 Å) [PdAs₂Se₄ octahedron, angles 84 to 96°]", "As": "1 Se at 2.42 Å and 3 Pd (2 at 2.52 and 1 at 2.54 Å)", "Se1": "1 Se at 2.40 Å and 3 Pd at 2.59 Å", "Se2": "1 Se at 2.40 Å and 3 Pd at 2.59 Å", "Se3": "1 As at 2.42 Å and 3 Pd (2 at 2.63 and 1 at 2.64 Å)"}, "lowest_mixture_of_other_formulas": [{"formula": "PdAsSe", "space_group": "P2_13", "share_of_atoms": 0.75, "formation_energy_eV_per_atom": -0.383, "structure_is_from": "the Materials Project"}, {"formula": "PdSe2", "space_group": "Pbca", "share_of_atoms": 0.25, "formation_energy_eV_per_atom": -0.325, "structure_is_from": "the Materials Project"}], "energy_above_that_mixture_meV_per_atom": 15}, "notes_on_the_results": {"notes": ["Through its 3 Se, Pd1 shares corners with 6 Pd (Pd–Se–Pd 115°). Through its 4 Se, Pd2 shares corners with 8 Pd (Pd–Se–Pd 114 to 116°). That count leaves out As.", "The formation energy is relative to fcc Pd (ferromagnetic in r²SCAN, unlike the real metal; the moments lower that metal by about 10 meV per Pd atom), black As (not its usual form) and trigonal Se.", "No lower state came from starting with parallel or opposed spins."]}, "run_times": {"relaxation_and_ground_state": ["The learned potential PET-MAD, first guess at the structure, which DFT may not use (12 atoms): 10 s on 4 vCPUs (AMD EPYC).", "r²SCAN single point, 6 runs (12 atoms): from 15 s (128 k-points, light settings) to 38 s (128 k-points, spin-polarised, light settings) on 4 vCPUs (AMD EPYC), summing to 2.7 min.", "r²SCAN single point, 6 runs: from 16 s (12 atoms, 432 k-points) to 34 s (24 atoms, 64 k-points, spin-polarised, light settings) on 16 vCPUs (AMD EPYC), summing to 2.2 min.", "r²SCAN relaxation (12 atoms, 196 k-points, 5 steps): 18 s on 16 vCPUs (AMD EPYC).", "r²SCAN single point with band energies (12 atoms, 196 k-points, bands at 178 k-points): 29 s on 16 vCPUs (AMD EPYC).", "Together these used 59 vCPU-minutes."]}}